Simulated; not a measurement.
{"series": "Core levels of the products of the adsorption of MoO2Cl2 on Si₀.₅Ge₀.₅(100)", "what_changes": "how the surface is ended", "about": "These values are gathered from the members' own records, and the series may have further members that aren't given here. A pair of members is compared in the methods that have both. The methods disagree on it if two put it in opposite orders, each by more than any stated margin, and it's otherwise too close to tell if one is within that margin. Signs are counted likewise. A percentage is null where the mean size is within the margin. Agreement between methods doesn't show that they're right.", "quantities": [{"quantity": "Mo 3d5/2 binding energy from the clean face's vacuum level, in eV", "methods_and_checks": ["Plane-wave PAW DFT in VASP 6.6.1, as the difference of total energies with and without a core hole, corrected on a surface for the hole's periodic images. Each functional takes the same structure, which r²SCAN+rVV10 in our DFT code relaxed, mostly from a learned potential's proposal. Each element's binding energies are tied to one measured line, so the functionals' agreement on their size shows little, and it's their changes between members that test them. The runs have a frozen core, and on our test molecules r²SCAN's 2p shifts of Al, Si, P and S were on average 6 to 7% larger than all-electron PySCF's, by up to 0.6 eV, and some metals' were off by as large a share or more. A small shift whose initial- and final-state parts nearly cancel can be off by a larger one. A member with unlike atoms of an element gives the sort that its note names. Unless the quantity names an element, that atom can be of another element from one member to the next, as the one that binds comes first. Outside metals each face has its own zero, its vacuum level, so a change of binding energy between faces includes that of their potentials, and spectra wouldn't show it as it stands. Members can differ in their site and coverage, and their own records have the known errors."], "members": [{"member": "bare Si₀.₅Ge₀.₅(100), with buckled dimers (p(2×2))", "note": "3d5/2 of Mo in ClMoO2, bonded to 2 O and Cl, and to Ge of the surface; its own record has a doubt; its sort is unchecked against measurements. Its energy was slow to settle, probably as electrons drifted into a level that the hole pulls down, so every functional's value may include some or all of that transfer.", "r²SCAN": 235.13, "HSE06": 235.61, "PBEsol": 234.75}, {"member": "Si₀.₅Ge₀.₅(100)-(2×1), with one Cl on each dimer atom", "note": "3d5/2 of Mo in Cl2MoO2, bonded to 2 O and 2 Cl, and to Cl of the surface; its own record has a doubt; its sort is unchecked against measurements. Its energy was slow to settle, probably as electrons drifted into a level that the hole pulls down, so every functional's value may include some or all of that transfer.", "r²SCAN": 237.01, "HSE06": 237.8, "PBEsol": 236.55}, {"member": "Si₀.₅Ge₀.₅(100)-(2×1), with one H on each dimer atom", "note": "3d5/2 of Mo in Cl2HMoO, bonded to O, H and 2 Cl, and to Ge of the surface; its own record has a doubt; its sort is unchecked against measurements. Its energy was slow to settle, probably as electrons drifted into a level that the hole pulls down, so every functional's value may include some or all of that transfer. Its values, but for PBEsol's, are from a second start, which stops sooner, with less transfer of electrons, and where a transfer is real the first may be the better.", "HSE06": 235.65, "PBEsol": 234.79}, {"member": "Si₀.₅Ge₀.₅(100), with OH on each dimer's Si and H on its Ge, on alternate sides of the row", "note": "3d5/2 of Mo in Cl2HMoO2, bonded to 2 O, H and 2 Cl, and to Ge of the surface; its own record has a doubt; its sort is unchecked against measurements. Its energy was slow to settle, probably as electrons drifted into a level that the hole pulls down, so every functional's value may include some or all of that transfer.", "r²SCAN": 234.53, "HSE06": 234.97, "PBEsol": 234.2}]}, {"quantity": "shift from free MoO2Cl2's Mo bonded to 2 O and 2 Cl, in eV", "methods_and_checks": ["Plane-wave PAW DFT in VASP 6.6.1, as the difference of total energies with and without a core hole, corrected on a surface for the hole's periodic images. Each functional takes the same structure, which r²SCAN+rVV10 in our DFT code relaxed, mostly from a learned potential's proposal. Each element's binding energies are tied to one measured line, so the functionals' agreement on their size shows little, and it's their changes between members that test them. The runs have a frozen core, and on our test molecules r²SCAN's 2p shifts of Al, Si, P and S were on average 6 to 7% larger than all-electron PySCF's, by up to 0.6 eV, and some metals' were off by as large a share or more. A small shift whose initial- and final-state parts nearly cancel can be off by a larger one. A member with unlike atoms of an element gives the sort that its note names. Unless the quantity names an element, that atom can be of another element from one member to the next, as the one that binds comes first. Outside metals each face has its own zero, its vacuum level, so a change of binding energy between faces includes that of their potentials, and spectra wouldn't show it as it stands. Members can differ in their site and coverage, and their own records have the known errors."], "members": [{"member": "bare Si₀.₅Ge₀.₅(100), with buckled dimers (p(2×2))", "note": "3d5/2 of Mo in ClMoO2, bonded to 2 O and Cl, and to Ge of the surface; counted from free MoO2Cl2's Mo bonded to 2 O and 2 Cl; its own record has a doubt; its sort is unchecked against measurements. Its energy was slow to settle, probably as electrons drifted into a level that the hole pulls down, so every functional's value may include some or all of that transfer.", "r²SCAN": -4.48, "HSE06": -4.66, "PBEsol": -4.4}, {"member": "Si₀.₅Ge₀.₅(100)-(2×1), with one Cl on each dimer atom", "note": "3d5/2 of Mo in Cl2MoO2, bonded to 2 O and 2 Cl, and to Cl of the surface; counted from free MoO2Cl2's Mo bonded to 2 O and 2 Cl; its own record has a doubt; its sort is unchecked against measurements. Its energy was slow to settle, probably as electrons drifted into a level that the hole pulls down, so every functional's value may include some or all of that transfer.", "r²SCAN": -2.6, "HSE06": -2.48, "PBEsol": -2.59}, {"member": "Si₀.₅Ge₀.₅(100)-(2×1), with one H on each dimer atom", "note": "3d5/2 of Mo in Cl2HMoO, bonded to O, H and 2 Cl, and to Ge of the surface; counted from free MoO2Cl2's Mo bonded to 2 O and 2 Cl; its own record has a doubt; its sort is unchecked against measurements. Its energy was slow to settle, probably as electrons drifted into a level that the hole pulls down, so every functional's value may include some or all of that transfer. Its values, but for PBEsol's, are from a second start, which stops sooner, with less transfer of electrons, and where a transfer is real the first may be the better.", "r²SCAN": -4.35, "HSE06": -4.62, "PBEsol": -4.35}, {"member": "Si₀.₅Ge₀.₅(100), with OH on each dimer's Si and H on its Ge, on alternate sides of the row", "note": "3d5/2 of Mo in Cl2HMoO2, bonded to 2 O, H and 2 Cl, and to Ge of the surface; counted from free MoO2Cl2's Mo bonded to 2 O and 2 Cl; its own record has a doubt; its sort is unchecked against measurements. Its energy was slow to settle, probably as electrons drifted into a level that the hole pulls down, so every functional's value may include some or all of that transfer.", "r²SCAN": -5.08, "HSE06": -5.3, "PBEsol": -4.94}], "agreement": {"margin": 0.1, "all methods": {"on_each_member's_sign": {"agree": 4, "disagree": 0}, "on_each_pair's_order": {"agree": 5, "disagree": 0, "too_close_to_tell": 1}}, "HSE06 against r²SCAN": {"on_each_member's_sign": {"agree": 4, "disagree": 0}, "on_each_pair's_order": {"agree": 5, "disagree": 0, "too_close_to_tell": 1}, "mean_difference": -0.137, "mean_absolute_difference_as_percent_of_the_mean_size": 4.8, "mean_absolute_difference_in_changes_between_members_as_percent_of_their_mean_size": 16.0}, "PBEsol against r²SCAN": {"on_each_member's_sign": {"agree": 4, "disagree": 0}, "on_each_pair's_order": {"agree": 5, "disagree": 0, "too_close_to_tell": 1}, "mean_difference": 0.0575, "mean_absolute_difference_as_percent_of_the_mean_size": 1.4, "mean_absolute_difference_in_changes_between_members_as_percent_of_their_mean_size": 6.5}}}, {"quantity": "Cl 2p3/2 binding energy from the clean face's vacuum level, in eV", "methods_and_checks": ["Plane-wave PAW DFT in VASP 6.6.1, as the difference of total energies with and without a core hole, corrected on a surface for the hole's periodic images. Each functional takes the same structure, which r²SCAN+rVV10 in our DFT code relaxed, mostly from a learned potential's proposal. Each element's binding energies are tied to one measured line, so the functionals' agreement on their size shows little, and it's their changes between members that test them. The runs have a frozen core, and on our test molecules r²SCAN's 2p shifts of Al, Si, P and S were on average 6 to 7% larger than all-electron PySCF's, by up to 0.6 eV, and some metals' were off by as large a share or more. A small shift whose initial- and final-state parts nearly cancel can be off by a larger one. A member with unlike atoms of an element gives the sort that its note names. Unless the quantity names an element, that atom can be of another element from one member to the next, as the one that binds comes first. Outside metals each face has its own zero, its vacuum level, so a change of binding energy between faces includes that of their potentials, and spectra wouldn't show it as it stands. Members can differ in their site and coverage, and their own records have the known errors."], "members": [{"member": "bare Si₀.₅Ge₀.₅(100), with buckled dimers (p(2×2))", "note": "2p3/2 of Cl, bonded to Si of the surface; its sort is unchecked against measurements", "r²SCAN": 203.58, "HSE06": 203.5, "PBEsol": 203.53}, {"member": "Si₀.₅Ge₀.₅(100)-(2×1), with one Cl on each dimer atom", "note": "2p3/2 of Cl in Cl2MoO2, bonded to Mo; its own record has a doubt; its sort is unchecked against measurements. Its energy was slow to settle, probably as electrons drifted into a level that the hole pulls down, so every functional's value may include some or all of that transfer.", "r²SCAN": 203.78, "HSE06": 203.95, "PBEsol": 203.75}, {"member": "Si₀.₅Ge₀.₅(100)-(2×1), with one H on each dimer atom", "note": "2p3/2 of Cl in Cl2HMoO, bonded to Mo; its own record has a doubt; its sort is unchecked against measurements. Its energy was slow to settle, probably as electrons drifted into a level that the hole pulls down, so every functional's value may include some or all of that transfer.", "r²SCAN": 203.8, "HSE06": 203.84, "PBEsol": 203.84}, {"member": "Si₀.₅Ge₀.₅(100), with OH on each dimer's Si and H on its Ge, on alternate sides of the row", "note": "2p3/2 of Cl in Cl2HMoO2, bonded to Mo; its sort is unchecked against measurements", "r²SCAN": 202.49, "HSE06": 202.43, "PBEsol": 202.58}], "agreement": {"margin": 0.1, "all methods": {"on_each_member's_sign": {"agree": 4, "disagree": 0}, "on_each_pair's_order": {"agree": 5, "disagree": 0, "too_close_to_tell": 1}}, "HSE06 against r²SCAN": {"on_each_member's_sign": {"agree": 4, "disagree": 0}, "on_each_pair's_order": {"agree": 5, "disagree": 0, "too_close_to_tell": 1}, "mean_difference": 0.0175, "mean_absolute_difference_as_percent_of_the_mean_size": 0.0, "mean_absolute_difference_in_changes_between_members_as_percent_of_their_mean_size": 20.6}, "PBEsol against r²SCAN": {"on_each_member's_sign": {"agree": 4, "disagree": 0}, "on_each_pair's_order": {"agree": 5, "disagree": 0, "too_close_to_tell": 1}, "mean_difference": 0.0125, "mean_absolute_difference_as_percent_of_the_mean_size": 0.0, "mean_absolute_difference_in_changes_between_members_as_percent_of_their_mean_size": 11.9}}}, {"quantity": "shift from free MoO2Cl2's Cl bonded to Mo, in eV", "methods_and_checks": ["Plane-wave PAW DFT in VASP 6.6.1, as the difference of total energies with and without a core hole, corrected on a surface for the hole's periodic images. Each functional takes the same structure, which r²SCAN+rVV10 in our DFT code relaxed, mostly from a learned potential's proposal. Each element's binding energies are tied to one measured line, so the functionals' agreement on their size shows little, and it's their changes between members that test them. The runs have a frozen core, and on our test molecules r²SCAN's 2p shifts of Al, Si, P and S were on average 6 to 7% larger than all-electron PySCF's, by up to 0.6 eV, and some metals' were off by as large a share or more. A small shift whose initial- and final-state parts nearly cancel can be off by a larger one. A member with unlike atoms of an element gives the sort that its note names. Unless the quantity names an element, that atom can be of another element from one member to the next, as the one that binds comes first. Outside metals each face has its own zero, its vacuum level, so a change of binding energy between faces includes that of their potentials, and spectra wouldn't show it as it stands. Members can differ in their site and coverage, and their own records have the known errors."], "members": [{"member": "bare Si₀.₅Ge₀.₅(100), with buckled dimers (p(2×2))", "note": "2p3/2 of Cl, bonded to Si of the surface; counted from free MoO2Cl2's Cl bonded to Mo; its sort is unchecked against measurements", "r²SCAN": -2.96, "HSE06": -3.09, "PBEsol": -3.04}, {"member": "Si₀.₅Ge₀.₅(100)-(2×1), with one Cl on each dimer atom", "note": "2p3/2 of Cl in Cl2MoO2, bonded to Mo; counted from free MoO2Cl2's Cl bonded to Mo; its own record has a doubt; its sort is unchecked against measurements. Its energy was slow to settle, probably as electrons drifted into a level that the hole pulls down, so every functional's value may include some or all of that transfer.", "r²SCAN": -2.77, "HSE06": -2.64, "PBEsol": -2.82}, {"member": "Si₀.₅Ge₀.₅(100)-(2×1), with one H on each dimer atom", "note": "2p3/2 of Cl in Cl2HMoO, bonded to Mo; counted from free MoO2Cl2's Cl bonded to Mo; its own record has a doubt; its sort is unchecked against measurements. Its energy was slow to settle, probably as electrons drifted into a level that the hole pulls down, so every functional's value may include some or all of that transfer.", "r²SCAN": -2.74, "HSE06": -2.75, "PBEsol": -2.73}, {"member": "Si₀.₅Ge₀.₅(100), with OH on each dimer's Si and H on its Ge, on alternate sides of the row", "note": "2p3/2 of Cl in Cl2HMoO2, bonded to Mo; counted from free MoO2Cl2's Cl bonded to Mo; its sort is unchecked against measurements", "r²SCAN": -4.05, "HSE06": -4.16, "PBEsol": -3.98}], "agreement": {"margin": 0.1, "all methods": {"on_each_member's_sign": {"agree": 4, "disagree": 0}, "on_each_pair's_order": {"agree": 5, "disagree": 0, "too_close_to_tell": 1}}, "HSE06 against r²SCAN": {"on_each_member's_sign": {"agree": 4, "disagree": 0}, "on_each_pair's_order": {"agree": 5, "disagree": 0, "too_close_to_tell": 1}, "mean_difference": -0.03, "mean_absolute_difference_as_percent_of_the_mean_size": 3.0, "mean_absolute_difference_in_changes_between_members_as_percent_of_their_mean_size": 21.4}, "PBEsol against r²SCAN": {"on_each_member's_sign": {"agree": 4, "disagree": 0}, "on_each_pair's_order": {"agree": 5, "disagree": 0, "too_close_to_tell": 1}, "mean_difference": -0.0125, "mean_absolute_difference_as_percent_of_the_mean_size": 1.7, "mean_absolute_difference_in_changes_between_members_as_percent_of_their_mean_size": 12.4}}}, {"quantity": "O 1s binding energy from the clean face's vacuum level, in eV", "methods_and_checks": ["Plane-wave PAW DFT in VASP 6.6.1, as the difference of total energies with and without a core hole, corrected on a surface for the hole's periodic images. Each functional takes the same structure, which r²SCAN+rVV10 in our DFT code relaxed, mostly from a learned potential's proposal. Each element's binding energies are tied to one measured line, so the functionals' agreement on their size shows little, and it's their changes between members that test them. The runs have a frozen core, and on our test molecules r²SCAN's 2p shifts of Al, Si, P and S were on average 6 to 7% larger than all-electron PySCF's, by up to 0.6 eV, and some metals' were off by as large a share or more. A small shift whose initial- and final-state parts nearly cancel can be off by a larger one. A member with unlike atoms of an element gives the sort that its note names. Unless the quantity names an element, that atom can be of another element from one member to the next, as the one that binds comes first. Outside metals each face has its own zero, its vacuum level, so a change of binding energy between faces includes that of their potentials, and spectra wouldn't show it as it stands. Members can differ in their site and coverage, and their own records have the known errors."], "members": [{"member": "bare Si₀.₅Ge₀.₅(100), with buckled dimers (p(2×2))", "note": "1s of O in ClMoO2, bonded to Mo, and to Si of the surface; its own record has a doubt; its sort is unchecked against measurements. Its energy was slow to settle, probably as electrons drifted into a level that the hole pulls down, so every functional's value may include some or all of that transfer.", "r²SCAN": 535.98, "HSE06": 535.88, "PBEsol": 535.98}, {"member": "Si₀.₅Ge₀.₅(100)-(2×1), with one Cl on each dimer atom", "note": "1s of O in Cl2MoO2, bonded to Mo, and to Si of the surface; its own record has a doubt; its sort is unchecked against measurements. Its energy was slow to settle, probably as electrons drifted into a level that the hole pulls down, so every functional's value may include some or all of that transfer.", "r²SCAN": 536.74, "HSE06": 536.84, "PBEsol": 536.73}, {"member": "Si₀.₅Ge₀.₅(100)-(2×1), with one H on each dimer atom", "note": "1s of O, bonded to 2 Si of the surface; its sort is unchecked against measurements", "r²SCAN": 535.76, "HSE06": 535.65, "PBEsol": 535.78}, {"member": "Si₀.₅Ge₀.₅(100), with OH on each dimer's Si and H on its Ge, on alternate sides of the row", "note": "1s of O in Cl2HMoO2, bonded to Mo, and to Si and Ge of the surface; its sort is unchecked against measurements", "r²SCAN": 535.71, "HSE06": 535.69, "PBEsol": 535.8}], "agreement": {"margin": 0.1, "all methods": {"on_each_member's_sign": {"agree": 4, "disagree": 0}, "on_each_pair's_order": {"agree": 5, "disagree": 0, "too_close_to_tell": 1}}, "HSE06 against r²SCAN": {"on_each_member's_sign": {"agree": 4, "disagree": 0}, "on_each_pair's_order": {"agree": 5, "disagree": 0, "too_close_to_tell": 1}, "mean_difference": -0.0325, "mean_absolute_difference_as_percent_of_the_mean_size": 0.0, "mean_absolute_difference_in_changes_between_members_as_percent_of_their_mean_size": 21.5}, "PBEsol against r²SCAN": {"on_each_member's_sign": {"agree": 4, "disagree": 0}, "on_each_pair's_order": {"agree": 5, "disagree": 0, "too_close_to_tell": 1}, "mean_difference": 0.025, "mean_absolute_difference_as_percent_of_the_mean_size": 0.0, "mean_absolute_difference_in_changes_between_members_as_percent_of_their_mean_size": 9.7}}}, {"quantity": "shift from free MoO2Cl2's O bonded to Mo, in eV", "methods_and_checks": ["Plane-wave PAW DFT in VASP 6.6.1, as the difference of total energies with and without a core hole, corrected on a surface for the hole's periodic images. Each functional takes the same structure, which r²SCAN+rVV10 in our DFT code relaxed, mostly from a learned potential's proposal. Each element's binding energies are tied to one measured line, so the functionals' agreement on their size shows little, and it's their changes between members that test them. The runs have a frozen core, and on our test molecules r²SCAN's 2p shifts of Al, Si, P and S were on average 6 to 7% larger than all-electron PySCF's, by up to 0.6 eV, and some metals' were off by as large a share or more. A small shift whose initial- and final-state parts nearly cancel can be off by a larger one. A member with unlike atoms of an element gives the sort that its note names. Unless the quantity names an element, that atom can be of another element from one member to the next, as the one that binds comes first. Outside metals each face has its own zero, its vacuum level, so a change of binding energy between faces includes that of their potentials, and spectra wouldn't show it as it stands. Members can differ in their site and coverage, and their own records have the known errors."], "members": [{"member": "bare Si₀.₅Ge₀.₅(100), with buckled dimers (p(2×2))", "note": "1s of O in ClMoO2, bonded to Mo, and to Si of the surface; counted from free MoO2Cl2's O bonded to Mo; its own record has a doubt; its sort is unchecked against measurements. Its energy was slow to settle, probably as electrons drifted into a level that the hole pulls down, so every functional's value may include some or all of that transfer.", "r²SCAN": -2.41, "HSE06": -2.56, "PBEsol": -2.48}, {"member": "Si₀.₅Ge₀.₅(100)-(2×1), with one Cl on each dimer atom", "note": "1s of O in Cl2MoO2, bonded to Mo, and to Si of the surface; counted from free MoO2Cl2's O bonded to Mo; its own record has a doubt; its sort is unchecked against measurements. Its energy was slow to settle, probably as electrons drifted into a level that the hole pulls down, so every functional's value may include some or all of that transfer.", "r²SCAN": -1.65, "HSE06": -1.61, "PBEsol": -1.74}, {"member": "Si₀.₅Ge₀.₅(100)-(2×1), with one H on each dimer atom", "note": "1s of O, bonded to 2 Si of the surface; counted from free MoO2Cl2's O bonded to Mo; its sort is unchecked against measurements", "r²SCAN": -2.63, "HSE06": -2.79, "PBEsol": -2.68}, {"member": "Si₀.₅Ge₀.₅(100), with OH on each dimer's Si and H on its Ge, on alternate sides of the row", "note": "1s of O in Cl2HMoO2, bonded to Mo, and to Si and Ge of the surface; counted from free MoO2Cl2's O bonded to Mo; its sort is unchecked against measurements", "r²SCAN": -2.68, "HSE06": -2.75, "PBEsol": -2.67}], "agreement": {"margin": 0.1, "all methods": {"on_each_member's_sign": {"agree": 4, "disagree": 0}, "on_each_pair's_order": {"agree": 5, "disagree": 0, "too_close_to_tell": 1}}, "HSE06 against r²SCAN": {"on_each_member's_sign": {"agree": 4, "disagree": 0}, "on_each_pair's_order": {"agree": 5, "disagree": 0, "too_close_to_tell": 1}, "mean_difference": -0.085, "mean_absolute_difference_as_percent_of_the_mean_size": 4.5, "mean_absolute_difference_in_changes_between_members_as_percent_of_their_mean_size": 20.5}, "PBEsol against r²SCAN": {"on_each_member's_sign": {"agree": 4, "disagree": 0}, "on_each_pair's_order": {"agree": 5, "disagree": 0, "too_close_to_tell": 1}, "mean_difference": -0.05, "mean_absolute_difference_as_percent_of_the_mean_size": 2.3, "mean_absolute_difference_in_changes_between_members_as_percent_of_their_mean_size": 9.7}}}, {"quantity": "shift from the substrate's own line, of a surface atom that the species has changed, in eV", "methods_and_checks": ["Plane-wave PAW DFT in VASP 6.6.1, as the difference of total energies with and without a core hole, corrected on a surface for the hole's periodic images. Each functional takes the same structure, which r²SCAN+rVV10 in our DFT code relaxed, mostly from a learned potential's proposal. Each element's binding energies are tied to one measured line, so the functionals' agreement on their size shows little, and it's their changes between members that test them. The runs have a frozen core, and on our test molecules r²SCAN's 2p shifts of Al, Si, P and S were on average 6 to 7% larger than all-electron PySCF's, by up to 0.6 eV, and some metals' were off by as large a share or more. A small shift whose initial- and final-state parts nearly cancel can be off by a larger one. A member with unlike atoms of an element gives the sort that its note names. Unless the quantity names an element, that atom can be of another element from one member to the next, as the one that binds comes first. Outside metals each face has its own zero, its vacuum level, so a change of binding energy between faces includes that of their potentials, and spectra wouldn't show it as it stands. Members can differ in their site and coverage, and their own records have the known errors."], "members": [{"member": "bare Si₀.₅Ge₀.₅(100), with buckled dimers (p(2×2))", "note": "2p3/2 of surface Si bonded to 2 Si, and to O of the species; its sort is unchecked against measurements", "r²SCAN": 1.04, "HSE06": 1.12, "PBEsol": 0.93}, {"member": "Si₀.₅Ge₀.₅(100)-(2×1), with one Cl on each dimer atom", "note": "2p3/2 of surface Si bonded to Si and 2 Ge, and to O of the species; its sort is unchecked against measurements", "r²SCAN": 0.74, "HSE06": 0.76, "PBEsol": 0.64}, {"member": "Si₀.₅Ge₀.₅(100)-(2×1), with one H on each dimer atom", "note": "2p3/2 of surface Si bonded to Si and 2 Ge, and to O of the species; its sort is unchecked against measurements", "r²SCAN": 0.82, "HSE06": 0.82, "PBEsol": 0.72}, {"member": "Si₀.₅Ge₀.₅(100), with OH on each dimer's Si and H on its Ge, on alternate sides of the row", "note": "3d5/2 of surface Ge bonded to 2 Si and Ge, and to O of the species; its sort is unchecked against measurements", "r²SCAN": 0.76, "HSE06": 0.81, "PBEsol": 0.68}], "agreement": {"margin": 0.1, "all methods": {"on_each_member's_sign": {"agree": 4, "disagree": 0}, "on_each_pair's_order": {"agree": 3, "disagree": 0, "too_close_to_tell": 3}}, "HSE06 against r²SCAN": {"on_each_member's_sign": {"agree": 4, "disagree": 0}, "on_each_pair's_order": {"agree": 3, "disagree": 0, "too_close_to_tell": 3}, "mean_difference": 0.0375, "mean_absolute_difference_as_percent_of_the_mean_size": 4.5, "mean_absolute_difference_in_changes_between_members_as_percent_of_their_mean_size": 28.1}, "PBEsol against r²SCAN": {"on_each_member's_sign": {"agree": 4, "disagree": 0}, "on_each_pair's_order": {"agree": 3, "disagree": 0, "too_close_to_tell": 3}, "mean_difference": -0.0975, "mean_absolute_difference_as_percent_of_the_mean_size": 11.6, "mean_absolute_difference_in_changes_between_members_as_percent_of_their_mean_size": 9.4}}}]}